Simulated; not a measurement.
{"formula": "InVO4", "space_group": "Cmcm", "property": "vacancy", "of": {"defect": "V vacancy", "charge": 0}, "method": {"name": "r²SCAN supercell, relaxed in a fixed cell", "program": "dft", "known_error": "In 25 pure metals the vacancy's energy was 0.3 eV from the measured one on average and up to 1.1 eV off, and five vacancies other than O's in compounds with a gap were 0.2 to 1.1 eV too low; no alloy or metallic compound was checked, and of magnetic compounds only two oxides, whose O vacancies were 0.3 and 0.9 eV too high."}, "notes": ["It is in a supercell of 96 atoms that repeats every 11.5 Å.", "In the compound the chemical potential of V is at most its element's, and wherever it is lower, the vacancy costs less by as much.", "Only the neutral defect was calculated, though in a crystal with a gap a charged one may cost less.", "The remaining notes are on the crystal's structure and ground state.", "In our tests on thirteen oxides of pentavalent V, the gap in r²SCAN was from 13% narrower than the measured one to 30% wider, and more often wider."], "values": {"formation_energy_with_its_atom_put_in_its_element_eV": 12.8, "the_same_with_no_atom_moved_eV": 16.45, "element_as": "bcc V (space group Im-3m)", "change_of_net_moment_muB": 1.0}, "structure": {"cell": {"a": 5.745, "b": 8.523, "c": 6.645}, "sites": [["In", "4a", 0, 0, 0], ["V", "4c", 0, 0.3599, 0.25], ["O", "8f", 0, 0.248, 0.0458], ["O", "8g", 0.2431, 0.9752, 0.25]], "relaxed_in": "r²SCAN", "starting_structure": "a measured one from the Crystallography Open Database"}, "ground_state": {"method": "r²SCAN", "program": "dft", "energy_above_hull_meV_per_atom": 0, "magnetic_order": "none"}, "notes_on_the_results": {"notes": ["Relaxing moves the nearest atoms: 4 O by between 0.73 Å inwards and 0.12 Å outwards. That counts only the distance from the site, and the whole move is up to 1.70 Å. The distances that shorten by 0.4 Å or more, to under 3.6 Å, are 1 O–O from 2.71 to 1.29 Å, 1 O–O from 2.79 to 1.41 Å, 1 In–O from 4.69 to 3.11 Å, 2 In–O from 3.64 to 3.16 Å, 1 O–O from 2.79 to 2.24 Å and 1 O–O from 4.39 to 2.87 Å.", "The crystal's gap in r²SCAN is 3.60 eV, and the vacancy leaves 3.0 electrons in it, about 0.5 eV above the valence band, and 2.0 electrons in it, about 1.1 eV above the valence band, and 2.0 electrons in it, about 1.6 eV above the valence band, and 1.0 empty states in it, about 2.4 eV above the valence band.", "A learned potential (PET-OMat) gave DFT its first guess. It also pushed the atoms around this vacancy to look for other minima, and the lowest that it reached in that way led DFT to the form that counts. Such a search can miss a still lower one. Five further starting structures for DFT had a new bond or two between the vacancy's anions. Those gave no clearly lower form. Also relaxed: the same site from its first guess, 0.59 eV higher (its largest move is O's 0.76 Å, its shortest new contact is O–O at 1.20 Å and its highest filled level lies about 1.4 eV above the valence band); the same site from a starting structure with bonded anions, 1.44 eV higher (its largest move is O's 1.81 Å, its shortest new contact is O–O at 1.40 Å and its highest filled level lies about 2.5 eV above the valence band); the same site from a starting structure with bonded anions, 2.23 eV higher (its largest move is O's 0.88 Å, its shortest new contact is O–O at 1.31 Å and its highest filled level lies about 2.2 eV above the valence band)."]}, "run_times": {"this_property": ["The learned potential PET-OMat, relaxations of a supercell with a vacancy (95 atoms, 1 defect position): 2.2 min on 16 vCPUs (Intel Xeon).", "r²SCAN relaxation in a fixed cell, 16 runs (8 k-points): from 54 s (95 atoms, 8 steps) to 3.5 min (95 atoms, spin-polarised, 11 steps) on 16 vCPUs (AMD EPYC), summing to 30 min.", "r²SCAN relaxation in a fixed cell (95 atoms, 8 k-points, 12 steps): 7 s on one H100 GPU.", "r²SCAN single point, 24 runs (95 atoms, spin-polarised): from 32 s to 4.4 min (both of those: 8 k-points) on 16 vCPUs (AMD EPYC), summing to 43 min.", "r²SCAN single point, 2 runs (12 atoms): 3 s (64 k-points) and 6 s (128 k-points) on 4 vCPUs.", "Together these used 20 vCPU-hours and 7 s of an H100.", "Its runs, timed or not, include those on the perfect crystal, but not any shared ones behind its element's energy."]}}